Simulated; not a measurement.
{"formula": "PtTe", "space_group": "R-3m", "property": "relaxed structure and ground state", "method": {"name": "LDA", "program": "dft", "in_general": "The crystal is relaxed with density functional theory in a plane-wave PAW code, using LDA, the local density approximation, with spin. DFT starts from a learned potential's guess (PET-MAD or PET-OMat) where that lies near the starting structure, and from the starting structure too where the guess goes far. A few collinear magnetic orders are tried wherever a moment survives, and the relaxation keeps the starting symmetry unless such an order lowers it. All this is at 0 K, for perfectly ordered crystals, without zero-point energy, spin–orbit coupling, a Hubbard U or long-range dispersion forces.", "caveats": ["Its PAW files were made for PBE, and in tests two programs' LDA formation energies typically differed by 0.01 eV per atom, and by 0.02 in oxides."]}, "structure": {"cell": {"a": 3.935, "c": 19.691}, "sites": [["Pt", "6c", 0, 0, 0.1301], ["Te", "6c", 0, 0, 0.4011]], "relaxed_in": "LDA", "starting_structure": "a measured one from the Crystallography Open Database", "before_relaxation": {"space_group": "R-3m", "cell": {"a": 3.963, "c": 19.98}, "sites": [["Pt", "6c", 0, 0, 0.13], ["Te", "6c", 0, 0, 0.402]]}}, "values": {"volume_Å3_per_atom": 22.01, "density_g_per_cm3": 12.17, "formation_energy_eV_per_atom": -0.345, "band_gap_eV": 0.0, "magnetic_order": "none"}, "measured": ["Measured at an unlisted temperature: a = 3.963 Å and c = 19.980 Å (Zeitschrift für Kristallographie 193, 217, 1990; COD 8104022). The relaxed volume is 2.8% smaller. In the measured cell, the relaxed fractional coordinates put every atom within 0.02 Å of its measured place."], "notes_on_the_results": {"notes": ["Relaxed PtTe: space group R-3m, 4 atoms in the primitive cell, 22.01 Å³ per atom, 12.17 g/cm³", "Neighbours: Pt has 3 Te at 2.58 Å and 3 Pt at 2.69 Å. Te has 3 Pt at 2.58 Å.", "The strongest bonds, judged by their lengths, form layers, and the shortest contact between those is Te–Te at 3.50 Å.", "Formation energy: −0.345 eV per atom, from fcc Pt (space group Fm-3m) and trigonal Te (space group P3_121).", "Magnetism: no moments. No lower state came from starting with parallel spins.", "Band gap (LDA): none, so it is a metal. The density of states at the Fermi level, averaged over about 0.1 eV, is 0.46 per eV per atom."]}, "run_times": {"this_calculation": ["LDA single point, 4 runs (4 atoms): from 3 s (108 k-points, spin-polarised) to 6 s (392 k-points, spin-polarised, light settings) on 4 vCPUs (AMD EPYC), summing to 17 s.", "LDA relaxation (4 atoms, 500 k-points, 8 steps): 9 s on 4 vCPUs (AMD EPYC).", "LDA relaxation (4 atoms, 2,916 k-points, 6 steps): 8 s on 16 vCPUs (AMD EPYC).", "LDA single point with band energies (4 atoms, 500 k-points, bands at 266 k-points): 10 s on 4 vCPUs (AMD EPYC).", "Together these used 4.5 vCPU-minutes."]}}